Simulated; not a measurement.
{"formula": "Sm2Ti2O5S2", "space_group": "I4/mmm", "property": "point defect", "of": {"defect": "Ti on Sm's site"}, "method": {"name": "r²SCAN supercell at one k-point, searched from several starting structures in PBEsol, relaxed in VASP, given its energies by single points in our DFT code, corrected for its size, and set against HSE06's band edges", "program": "VASP 6.6.1 for the supercells' structures, with our DFT code for their energies, our DFT code for the band edges and the permittivity, and pydefect 0.10.1 for the correction", "known_error": "This sort of defect wasn't checked systematically, but donors' levels deeper than 0.1 eV were 0.4 eV from measured ones on average, and anion vacancies' 0.6 eV; formation energies were 0.5 eV off for Schottky and Frenkel pairs, nearly all in halides, and a like calculation of neutral oxygen vacancies was 0.8 eV off. All those tests but the oxygen vacancies' had VASP's energies for the supercells, and not our DFT code's. The cells weren't relaxed again in our DFT code, which would usually change the energies only slightly. A capture's relaxation and emission peak are more sensitive to that."}, "notes": ["Charges from +1 to −1 were calculated, in a supercell of 99 atoms whose images lie 11.4 Å apart. There, at one mean-value k-point, away from Γ, VASP relaxed ten defect structures with PBEsol, and then, with r²SCAN, the best at each charge that the defect held. A relaxation stops, often at its first step in the second functional, once it is predicted to gain under 4 meV more in the first or 8 meV in the second, and that gain is counted. One that runs out of steps may have up to 50 meV left. The size correction (after Kumagai and Oba) uses a static permittivity of 24 to 59 by axis.", "Aligned by the mean electrostatic potential, HSE06's valence-band top lies 0.36 eV below r²SCAN's, and its conduction-band bottom 0.46 eV above r²SCAN's, whose gap is 1.15 eV with the supercell's settings. The 4f electrons of Sm are held in the core, so any band edge, level or trapping that they would bring is left out. Unless it is said below, a deep level stays put while those edges move, so its depth changes by that edge's shift.", "The competing phases have Sm only as trivalent, so a real phase with another valence could raise the defect's least cost.", "Only the nearest neighbours are listed, so longer bonds may be left out.", "The remaining notes are on the crystal's structure and ground state.", "Sm is calculated as trivalent, with its 4f electrons held in the core, so their moment and levels are left out. Its PAW file is pslibrary's, regenerated with an added f projector that was set by agreement with VASP.", "Sm's empty 4f level may really lie below the conduction band, and narrow the gap.", "The gap in r²SCAN is typically 20 to 30% too narrow, by our tests."], "caution": "Some of these results are doubtful; see the notes after them.", "structure": {"cell": {"a": 3.816, "c": 23.136}, "sites": [["Sm", "4e", 0, 0, 0.3344], ["Ti", "4e", 0, 0, 0.0776], ["O", "2a", 0, 0, 0], ["O", "8g", 0, 0.5, 0.0972], ["S", "4e", 0, 0, 0.2038]], "relaxed_in": "r²SCAN", "starting_structure": "a measured one from the Crystallography Open Database"}, "values": {"host_band_gap_eV": 1.98, "stable_charges": [1, 0], "further_charges_may_be_stable": true, "transition_levels": [{"charges": "+1/0", "above_valence_band_eV": 1.61, "below_conduction_band_eV": 0.36, "kind": "electron localised at the defect"}], "formation_energy_with_fermi_level_at_valence_band_top_eV": {"+1": -0.28, "0": 1.33}, "formation_energy_with_fermi_level_in_mid_gap_eV": 0.71, "growth_for_these_energies": {"favours_the_defect": "most", "chemical_potentials_from_elements_at_0_K_eV": {"Ti": -1.98, "Sm": -4.15}, "in_equilibrium_with": ["solid TiO₂ from the Materials Project", "solid Ti₃S₄ (structure by analogy)"]}, "opposite_growth": {"chemical_potentials_from_elements_at_0_K_eV": {"Ti": -5.32, "Sm": -6.22}, "in_equilibrium_with": ["elemental S", "solid Sm₂O₂S from the Materials Project", "solid Sm₂Ti₂O₇ (structure by analogy)"], "adds_to_formation_energy_eV": 1.27}, "unpaired_electrons_outside_4f_shells": {"+1": 0, "0": 1}, "capture_of_a_carrier": {"charge_before": 0, "captures": "hole", "zero_phonon_line_eV": 1.61, "relaxation_energy_eV": 0.46, "mean_phonon_energy_meV": 56, "huang_rhys_factor": 8.2, "classical_barrier_to_nonradiative_capture_eV": 0.71, "emission_peak_if_radiative_eV": 1.15, "emission_width_at_300_K_eV": 0.43}}, "ground_state": {"method": "r²SCAN", "program": "our DFT code", "energy_above_hull_meV_per_atom": 0, "magnetic_order_without_4f_moments": "none"}, "notes_on_the_results": {"notes": ["The formation energies and levels are from single points in our DFT code with r²SCAN, at the same k-point, on the structures that VASP relaxed: the perfect cell's and the defect's at charges of +1, 0 and −1, and also as the trapped electron distorts it. The elements' energies are our DFT code's too, as the chemical potentials are. The structures, the spins, the orbitals that decide which states count and the relaxation that follows a capture are VASP's. So are r²SCAN's own gap and band edges above. Our DFT code holds the 4f electrons of Sm in the core too, with an f projector that was set by agreement with VASP.", "At the level (+1/0) the electron is localised on a single Ti (one with 4 O and 4 S neighbours). Its energy is taken from the orbital that it fills, in the distorted cell with that orbital empty, since r²SCAN would spread it out, and moves with the conduction-band bottom from r²SCAN to HSE06. It isn't known whether the defect can turn negative, since no starting structure put a second electron into the first one's distortion.", "At a charge of +1, it has 4 O at 2.03 Å and 4 S at 2.87 Å, where Sm had 4 O at 2.48 Å and 5 S at 2.84 to 3.02 Å (of which 1 S is now 3.75 Å away), and lies 0.6 Å off the site. At a charge of 0 the defect has the localised electron. 92% of its orbital is on one Ti. The Ti's 4 bonds to O, of 2.03 Å, lengthen by 0.11 Å, and its 4 bonds to S, of 2.87 Å, shorten by 0.04 Å.", "At a charge of 0 the defect can capture a hole from the valence-band top, which frees 1.61 eV. The atoms then move, by 1.3 amu^½ Å in mass-weighted distance, and give 0.46 eV to phonons, so the emission peaks at 1.15 eV. Of that relaxation, 0.22 eV is the correction for the cell's size, mostly for the ions' polarisation beyond it. The motion and its forces are only those within the cell. By the forces that set off that motion, the phonons' mean energy is 56 meV, and so the Huang–Rhys factor is 8.2. That makes the band 0.38 eV wide at half its height in the cold, and 0.43 eV at 300 K. The two states' parabolas cross 0.71 eV up, which is the classical barrier to capture without light. Any error in HSE06's gap passes into these energies. Stiff modes rule the phonons' mean energy, so the Huang–Rhys factor is a lower bound. This isn't the light of a transition within Ti's own d or f shells, which wasn't calculated. In our tests in GaN, this method's emission peaks were 0.15 to 0.9 eV too low.", "Where Ti has a partly filled d or f shell, its levels are less sure, since r²SCAN misplaces such a shell. At a charge of −1 the extra electrons spread widely from each of the search's usual starting structures that settled in PBEsol, whose conduction band lies too low. So four distorted starting structures were relaxed again at a k-point where that band lies 0.45 eV higher. None gave a settled structure with those electrons localised in the gap. A DX centre isn't ruled out.", "O₂ is taken as no richer than at 1000 K and 1 bar, and all else is at 0 K. With the Fermi level less than 0.28 eV above the valence-band top its energy is below zero, so it would form until it had pushed the Fermi level back."]}, "run_times": {"this_property": ["Our DFT code, r²SCAN single point (11 atoms, 49 k-points): 6 s on 4 vCPUs (AMD EPYC).", "Our DFT code, HSE06 single point with band energies (11 atoms, 147 k-points, bands at 1 k-point): 1.9 min on 16 vCPUs (AMD EPYC).", "Our DFT code, r²SCAN single point with band energies (11 atoms, 144 k-points, bands at 4 k-points): 11 s on 4 vCPUs (AMD EPYC).", "Our DFT code, r²SCAN DFPT Γ-point phonons, permittivity and Born charges with their ground state (11 atoms, 128 k-points, 512-point k-mesh for the field's response in a reduced basis, 1,536-point k-mesh for the sum of the electric susceptibility): 7.8 min on 16 vCPUs (AMD EPYC).", "pydefect, finite-size charge corrections, 17 runs: 2 to 4 s each on 4 vCPUs, summing to 39 s.", "Our DFT code, r²SCAN single point, 5 runs (99 atoms, 1 k-point): from 34 s (charged cell) to 71 s (spin-polarised) on 16 vCPUs (Intel Xeon), summing to 3.9 min.", "Our DFT code, r²SCAN single point with band energies (11 atoms, 144 k-points, bands at 19 k-points): 5 s on 16 vCPUs (Intel Xeon).", "Its runs, timed or not, include those on the perfect crystal, and any on an element, but not those behind its hull of competing phases."]}}